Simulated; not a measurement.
{"formula": "C16H12BClN2", "space_group": "P2_1", "property": "refractive index and optical absorption", "method": {"name": "r²SCAN+rVV10 by independent particles, moved to HSE06's gap, without excitons, local fields, phonons or spin–orbit coupling", "program": "dft", "known_error": "In our tests on three crystals of molecules or rare-gas atoms the refractive index was 6 to 9% too high, partly because their relaxed cells are denser than the measured ones."}, "notes": ["Local fields, which are strong in a molecule or a molecular ion, would lower the index most along its bonds, and can halve the birefringence.", "The onsets rest on HSE06's gap, which is too narrow in such crystals, and leave out excitons, which lower a real edge and so take back much of that error, or reverse it. In our two tests, that gap lay 0.3 and 0.4 eV above the measured edge of absorption.", "Coordinates of k are in the reciprocal axes of the conventional cell.", "The remaining notes are on the crystal's structure and ground state.", "In a crystal of molecules, the gap in r²SCAN+rVV10 was typically 35 to 45% narrower than by G₀W₀ in our tests."], "structure": {"cell": {"a": 4.574, "b": 10.213, "c": 13.319, "beta": 97.28}, "sites": [["C", "2a", 0.0092, 0, 0.1072], ["C", "2a", 0.0697, 0.1189, 0.2702], ["C", "2a", 0.0838, 0.9846, 0.0099], ["C", "2a", 0.1387, 0.103, 0.1698], ["C", "2a", 0.1655, 0.6502, 0.3755], ["C", "2a", 0.1992, 0.2192, 0.3304], ["C", "2a", 0.1983, 0.6405, 0.2737], ["C", "2a", 0.287, 0.0702, 0.9742], ["C", "2a", 0.3034, 0.7482, 0.4362], ["C", "2a", 0.3426, 0.1903, 0.1321], ["C", "2a", 0.3955, 0.3054, 0.292], ["C", "2a", 0.3757, 0.7315, 0.2329], ["C", "2a", 0.4144, 0.1709, 0.033], ["C", "2a", 0.4681, 0.292, 0.1955], ["C", "2a", 0.4758, 0.3309, 0.7088], ["C", "2a", 0.4815, 0.837, 0.3935], ["H", "2a", 0.018, 0.4067, 0.0379], ["H", "2a", 0.0886, 0.5634, 0.2276], ["H", "2a", 0.1663, 0.5485, 0.6234], ["H", "2a", 0.146, 0.2307, 0.4069], ["H", "2a", 0.2669, 0.3448, 0.9014], ["H", "2a", 0.2761, 0.7539, 0.5157], ["H", "2a", 0.3481, 0.055, 0.899], ["H", "2a", 0.3726, 0.8567, 0.8324], ["H", "2a", 0.394, 0.7244, 0.1527], ["H", "2a", 0.4093, 0.4117, 0.5572], ["H", "2a", 0.418, 0.7333, 0.993], ["H", "2a", 0.4925, 0.3842, 0.3396], ["B", "2a", 0.2647, 0.4285, 0.754], ["N", "2a", 0.1273, 0.5328, 0.6953], ["N", "2a", 0.1878, 0.4174, 0.8541], ["Cl", "2a", 0.0516, 0.0361, 0.5709]], "relaxed_in": "r²SCAN+rVV10", "starting_structure": "a measured one from the Crystallography Open Database"}, "values": {"refractive_index_at_long_wavelengths": 1.94, "electronic_permittivity": 3.78, "refractive_index_at_589_nm": 2.06, "refractive_index_at_589_nm_by_polarisation": {"at 30° from a": 1.86, "along b": 2.05, "at 23° from c": 2.25}, "birefringence_at_long_wavelengths": 0.33, "birefringence_at_589_nm": 0.392, "abbe_number": null, "onset_of_direct_absorption_at_1_per_μm_eV": 3.09, "onset_above_band_gap_eV": 0.4, "onset_of_direct_absorption_at_10_per_μm_eV": 3.2, "direct_absorption_at_589_nm_per_μm": 0, "efficiency_of_an_ideal_solar_cell_0.5_μm_thick_by_direct_absorption_percent": 5.4}, "ground_state": {"method": "r²SCAN+rVV10", "program": "dft", "energy_above_hull_meV_per_atom": 208, "magnetic_order": "none"}, "notes_on_the_results": {"notes": ["Every transition is moved up by 0.63 eV, which makes the least direct gap 2.69 eV, as in HSE06. That is also its band gap.", "The transition across r²SCAN+rVV10's least direct gap, at the zone-boundary point k = (0.5, 0, −0.5), is forbidden or nearly so: its Kane energy 2|p|²/m is under 0.01 eV. The first transition at that point whose mean Kane energy is 1 eV or more lies 1.48 eV higher.", "Direct absorption that is under 1 per μm, but can still matter in a thick piece, begins at the least direct gap of 2.69 eV.", "Some polarisation reaches 1 per μm at 2.74 eV, and at 3.12 eV all of them do, a spread of 0.37 eV. The first polarisation lies at 33° from c and the last along b, 90° apart. In between, the strongest absorption falls back to 1.1 per μm, at 2.93 eV.", "Up to 10 eV, the mean ε₂, smoothed by 0.1 eV, has peaks of 4.1 at 4.1 eV, 5.9 at 5.5 eV and 0.92 at 7.9 eV.", "The mean index rises by 0.1152 from 656 to 486 nm, for an Abbe number of 9.2, which doesn't count, since the crystal absorbs at or near those wavelengths.", "Sunlight (AM1.5G) offers 4.1 mA/cm² above the band gap of 2.69 eV, of which a film 500 nm thick on a mirror, with no reflection at its front, absorbs 2.5. With only the radiative loss of a perfect absorber with that gap, a film's efficiency would be 5.4%.", "The remaining notes are on the crystal's structure and ground state.", "Its volume ends 6% smaller than in the measured structure from which it began. The calculation leaves out thermal and zero-point expansion."]}, "run_times": {"this_property": ["HSE06 single point with band energies (64 atoms, 20 k-points, bands at 7 k-points): 53 s on 32 vCPUs (Intel Xeon).", "r²SCAN+rVV10 single point with independent-particle optics (64 atoms, 36 k-points, 18-point k-mesh for the optics, 248 bands, k·p interpolation between the k-points): 77 s on 16 vCPUs (Intel Xeon).", "r²SCAN+rVV10 single point with independent-particle optics (64 atoms, 36 k-points, 1 k-point for the optics, 82 empty bands): 50 s on 16 vCPUs (Intel Xeon).", "Together these used 62 vCPU-minutes."]}}